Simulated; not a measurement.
{"formula": "Ir4Sn3Ge", "space_group": "Pm", "property": "Mössbauer parameters", "of": {"nucleus": "193Ir"}, "method": {"name": "r²SCAN", "program": "dft", "known_error": "These runs use's own PAW data, which differ from the ground state's."}, "notes": ["Spin–orbit coupling is left out, which can move the gradients at and beside Ir and Sn. In our tests it moved some heavy elements' by next to nothing, and Bi's in Bi₂Se₃ by over half."], "values": {"sites": {"Ir1": {"isomer_shift_mm_per_s": -0.28, "quadrupole_splitting_mm_per_s": -4.63, "Vzz_1e21_V_per_m2": -30.0, "asymmetry": 0.01, "Vzz_axis": "along a (towards a neighbouring Ir)"}, "Ir2": {"isomer_shift_mm_per_s": -0.6, "quadrupole_splitting_mm_per_s": -4.2, "Vzz_1e21_V_per_m2": -27.1, "asymmetry": 0.18, "Vzz_axis": "along a (towards a neighbouring Ir)"}, "Ir3": {"isomer_shift_mm_per_s": -0.21, "quadrupole_splitting_mm_per_s": -4.63, "Vzz_1e21_V_per_m2": -30.0, "asymmetry": 0.04, "Vzz_axis": "along a (towards a neighbouring Ir)"}, "Ir4": {"isomer_shift_mm_per_s": -0.5, "quadrupole_splitting_mm_per_s": -4.34, "Vzz_1e21_V_per_m2": -28.0, "asymmetry": 0.2, "Vzz_axis": "towards a neighbouring Ir"}}, "mean_isomer_shift_mm_per_s": -0.4}, "structure": {"cell": {"a": 5.661, "b": 3.915, "c": 6.668, "beta": 90.14}, "sites": [["Ir", "1a", 0, 0, 0], ["Ir", "1a", 0.4835, 0, 0.9683], ["Ir", "1b", 0.0057, 0.5, 0.4947], ["Ir", "1b", 0.4862, 0.5, 0.5374], ["Sn", "1a", 0.2718, 0, 0.3293], ["Sn", "1a", 0.7689, 0, 0.6568], ["Sn", "1b", 0.722, 0.5, 0.1675], ["Ge", "1b", 0.2185, 0.5, 0.8409]], "relaxed_in": "r²SCAN", "starting_structure": "a calculated one from the Open Quantum Materials Database"}, "ground_state": {"method": "r²SCAN", "program": "dft", "energy_above_hull_meV_per_atom": 45, "magnetic_order": "none"}, "notes_on_the_results": {"notes": ["The parameters are for atoms at rest. Velocities are for the γ ray of 73 keV. The splitting has the sign of eQVzz, for the ground level's tabulated quadrupole moment Q of +751 mb (Stone, IAEA, INDC(NDS)-0833, 2021). A site's number counts its element's sites in the structure's order.", "By Löwdin's projections in the DFT code, Ir1's d orbitals hold 8.20 electrons, and dxy + dx²−y² − (dxz + dyz)/2 − dz² is +0.14, with z along the axis of Vzz; Ir3's d orbitals hold 8.23 electrons, and dxy + dx²−y² − (dxz + dyz)/2 − dz² is +0.16, with z along the axis of Vzz; Ir4's d orbitals hold 8.21 electrons, and dxy + dx²−y² − (dxz + dyz)/2 − dz² is +0.14, with z along the axis of Vzz. These counts move charge from anions to cations, so they compare only between sites with like neighbours, and to about 0.03 electron. A positive imbalance makes Vzz more positive, but uneven p orbitals, which aren't counted, often outweigh it.", "The isomer shift is against Ir metal, from the density at the nucleus by a straight line that is fitted to the measured shifts of 7 sites. So few sites make the known error itself unsure, and five of them are complex ions, which we calculated in salts of our own choice."]}, "run_times": {"this_property": ["r²SCAN single point with electric field gradients (8 atoms, 2,700 k-points): 57 s on 16 vCPUs (Intel Xeon).", "r²SCAN single point with electric field gradients on a coarser k-mesh as a check (8 atoms, 1,232 k-points): 3.9 min on 4 vCPUs (Intel Xeon).", "r²SCAN single point (8 atoms, 600 k-points): 21 s on 16 vCPUs (AMD EPYC).", "Together these used 36 vCPU-minutes."]}}